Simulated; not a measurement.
{"formula": "Zr4CuAg", "space_group": "P4/mmm", "property": "phonon-limited electrical resistivity", "method": {"name": "An attempt at harmonic phonons and their coupling to the electrons by linear response in r²SCAN, without spin–orbit coupling, and then at the Boltzmann equation, whose result our own script scales to the converged plasma energy", "program": "dft", "known_error": "In our tests, several metals that have been made had an imaginary phonon in PBEsol, and of the 48 that didn't, three had one in r²SCAN."}, "notes": ["Cu and Ag are ordered here on sites with like surroundings, over which a real sample may mix them at random. The resistivity is the ordered model's. Scattering by disorder is left out, and can far outweigh the phonons', so the disordered alloy's may be many times higher.", "The DFT code relaxed the crystal again in r²SCAN, where its volume is the same. Linear response gave its harmonic phonons and their coupling to the electrons, on a mesh that stands for a supercell 13 Å wide. The electrons' smearing of 0.4 eV, with which the phonons were calculated, can hide a weak charge-density wave. For the sums over the Fermi surface, the phonons and their coupling were interpolated onto a much denser mesh."], "caution": "Some of these results are doubtful; see the notes after them.", "structure": {"cell": {"a": 3.241, "c": 11.592}, "sites": [["Zr", "2g", 0, 0, 0.3301], ["Zr", "2h", 0.5, 0.5, 0.1464], ["Cu", "1a", 0, 0, 0], ["Ag", "1d", 0.5, 0.5, 0.5]], "relaxed_in": "r²SCAN", "starting_structure": "a calculated one from the Open Quantum Materials Database"}, "values": {"resistivity_300K_microohm_cm": null}, "ground_state": {"method": "r²SCAN", "program": "dft", "energy_above_hull_meV_per_atom": 0, "magnetic_order": "none"}, "notes_on_the_results": {"notes": ["No value is given. In r²SCAN it has an imaginary harmonic phonon, of 1.5i meV at q = (0.5, 0, 0.5) in the reciprocal axes of the cell that is given, which is small enough to be an error of the meshes or the functional. In that phonon, Cu has 73% of the atoms' mean square displacement and Zr 18%. That displacement is 80% in the plane of a and b and 20% along c. Of the mean square motion between Cu and its nearest neighbours (Zr), 15% is along the bonds and the rest across them. There were 4 runs, in which the phonons' mesh, the k-points and the Fermi surface's mesh stood for supercells of the following widths. At 12, 35 and 93 Å, some phonons came out imaginary between the calculated wavevectors, and λ was 0.77. At 13, 39 and 104 Å, some phonons came out imaginary between the calculated wavevectors, and λ was 0.84. At 18, 36 and 108 Å, a calculated phonon was imaginary, at 1.3i meV. At 18, 54 and 108 Å, a calculated phonon was imaginary, at 1.5i meV. The last run that gave numbers is the one at 13, 39 and 104 Å.", "The run's numbers follow all the same. They may be far off.", "By the Boltzmann equation, phonons give a perfect crystal 52.9 μΩ cm at 300 K, as the inverse of its mean conductivity. It is 50.6 in the plane of a and b, and 58.0 along c.", "Carriers, in r²SCAN: a plasma energy of 3.19 eV, 0.59 states per eV per atom at the Fermi level, and a root mean square speed of 0.37 × 10⁶ m/s. The plasma energy is a root mean square over directions. It is 3.35 in the plane of a and b, and 2.86 along c.", "Scattering: λ = 0.84, and λ_tr = 0.64 with each collision counted by how much it turns the current. Half of λ_tr comes from phonons under 7.5 meV. The lifetime, by Drude's formula, is 9.07 fs.", "In μΩ cm, the resistivity is 1207 λ_tr over the square of the plasma energy in eV, times 0.98 for how fully 300 K excites the phonons, and times 0.71 for the rest: the current favours the states that scatter least, and the bands change within kT of the Fermi level. With only the temperature and the phonons' excitation changed, as in Ziman's formula, it rises by 0.346% per K at 300 K, and falls to 11.0 μΩ cm at 77 K, where that formula errs high. Half of the resistivity at 77 K comes from phonons under 6.9 meV.", "The mean free path, weighted by the current, is 5.06 nm. A square wire 8 nm wide along a, the best of three directions at right angles, would have 71.4 μΩ cm, if its walls scatter every electron diffusely. Wires in other directions may differ: in our two tests on cubic metals, they gave up to 7% more in NiAl, and about twice as much in ReO₃.", "By Drude's formula, the resistivity is scaled from the plasma energy on the Fermi surface's mesh to the converged one. The mean free path isn't scaled, and its change with the mesh isn't given. With an eighth of the points on the mesh for the Fermi surface, the resistivity comes out 1% lower, and the wire's differs by under 1%. The full mesh's density of states is within 3% of the converged one. These numbers are from the run at 13, 39 and 104 Å. At q = (0, 0, 0.5) and q = (0.5, 0.5, 0.5) in the reciprocal axes of the cell that is given, where a distortion would double the primitive cell, the phonons are merely interpolated, so an instability there could be missed. The usual correction of the interpolated phonons, from a finer mesh of k-points, couldn't be had, so they are interpolated plainly, which can put λ a fifth or more off."]}, "run_times": {"this_property": ["r²SCAN single point, 2 runs (6 atoms): 6 s (72 k-points) and 11 s (726 k-points) on 4 vCPUs (Intel Xeon).", "r²SCAN relaxation (6 atoms, 324 k-points, 2 steps): 14 s on 4 vCPUs (Intel Xeon).", "r²SCAN DFPT electron–phonon coupling with its ground state, Boltzmann resistivity and Eliashberg equations, 2 runs (6 atoms, 432 k-points, 16-point q-mesh, 8,192-point fine k- and q-mesh): 9.5 to 27 min each on 60 vCPUs (Intel Xeon).", "r²SCAN DFPT electron–phonon coupling with its ground state, Boltzmann resistivity and Eliashberg equations, completed despite an imaginary phonon, 2 runs (6 atoms, 36-point q-mesh, 7,776-point fine k- and q-mesh): 51 min (288 k-points) and 53 min (972 k-points) on 60 vCPUs (Intel Xeon).", "Together these used 141 vCPU-hours."]}}